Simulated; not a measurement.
{"formula": "BaPd3Ga2", "space_group": "P6/mmm", "property": "Bader charges", "method": {"name": "r²SCAN, with Bader's analysis of the density", "program": "our DFT code", "known_error": "In our tests on over 100 crystals, our DFT code's and VASP's mean charges of an element differed by 0.01 e in the median, and by about 0.3 e at most, in perchlorates, where our DFT code's match a calculation with all the electrons."}, "notes": ["A Bader charge is not an oxidation state: in a salt it's usually smaller, and in an alloy it also counts how the atoms share the space.", "Our own script averages the atoms' charges, and gives any maximum of the density on a bond between two like atoms of a non-metal or metalloid to those atoms.", "Electrons between the atoms, as in an electride, count as an atom's unless the density has a maximum there."], "values": {"mean_charges_e": {"Ba": 1.27, "Pd": -0.62, "Ga": 0.29}, "mean_basin_volumes_Å3": {"Ba": 24.5, "Pd": 20.5, "Ga": 14.8}}, "structure": {"cell": {"a": 5.818, "c": 3.944}, "sites": [["Ba", "1a", 0, 0, 0], ["Pd", "3g", 0.5, 0, 0.5], ["Ga", "2c", "1/3", "2/3", 0]], "relaxed_in": "r²SCAN", "starting_structure": "a calculated one from the Alexandria database"}, "ground_state": {"method": "r²SCAN", "program": "our DFT code", "energy_above_hull_meV_per_atom": 0, "magnetic_order": "none"}, "run_times": {"this_property": ["Our DFT code, r²SCAN single point with Bader charges (6 atoms, 1,053 k-points): 17 s on 4 vCPUs (AMD EPYC)."]}}